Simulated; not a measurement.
{"formula": "C6H6S5", "space_group": "P2_1/c", "property": "effective masses", "method": {"name": "r²SCAN+rVV10 without spin–orbit coupling or phonons, as the bare bands' conductivity masses, averaged over each edge's carriers at 300 K", "program": "The DFT code and BoltzTraP2 26.3.1"}, "notes": ["A carrier's mass is the harmonic mean over directions.", "The distance to the next band is the least at one k-point, among the states within 0.1 eV of the edge.", "Coordinates of k are in the reciprocal axes of the conventional cell.", "The remaining notes are on the crystal's structure and ground state.", "In a crystal of molecules, the gap in r²SCAN+rVV10 was typically 35 to 45% narrower than by G₀W₀ in our tests."], "caution": "Some of these results are doubtful; see the notes after them.", "values": {"electron_mass_mₑ": 3.0, "electron_masses_by_direction_mₑ": {"along b": 1.5, "at 15° from [101]": 3.2, "at 28° from a": 21}, "electron_density_of_states_mass_mₑ": 4.5, "effective_density_of_conduction_states_at_300_K_per_cm3": 2.4e+20, "conduction_bottom_at": "zone-boundary point k = (0.5, 0, 0)", "distance_to_the_next_conduction_band_eV": 0.0, "hole_mass_mₑ": 3.8, "hole_masses_by_direction_mₑ": {"along a": 1.9, "along b": 4.0, "along c": 49}, "hole_density_of_states_mass_mₑ": 4.7, "effective_density_of_valence_states_at_300_K_per_cm3": 2.6e+20, "valence_top_at": "zone-boundary point k = (0.5, 0.5, 0)", "distance_to_the_next_valence_band_eV": 0.0}, "structure": {"cell": {"a": 4.553, "b": 10.782, "c": 17.921, "beta": 91.16}, "sites": [["C", "4e", 0.1354, 0.1999, 0.4802], ["C", "4e", 0.1355, 0.7161, 0.2472], ["C", "4e", 0.1601, 0.7128, 0.8964], ["C", "4e", 0.2195, 0.6789, 0.4327], ["C", "4e", 0.2301, 0.5102, 0.3162], ["C", "4e", 0.2755, 0.5883, 0.247], ["H", "4e", -0.0012, 0.5049, 0.3311], ["H", "4e", 0.0988, 0.2122, 0.2412], ["H", "4e", 0.159, 0.7586, 0.1922], ["H", "4e", 0.1769, 0.5378, 0.1996], ["H", "4e", 0.3076, 0.0847, 0.8073], ["H", "4e", 0.51, 0.5958, 0.2361], ["S", "4e", 0.0474, 0.6598, 0.5176], ["S", "4e", 0.0751, 0.1115, 0.559], ["S", "4e", 0.2982, 0.6688, 0.8102], ["S", "4e", 0.3437, 0.1547, 0.4107], ["S", "4e", 0.4373, 0.5587, 0.3995]], "relaxed_in": "r²SCAN+rVV10", "starting_structure": "a measured one from the Crystallography Open Database"}, "ground_state": {"method": "r²SCAN+rVV10", "program": "dft", "energy_above_hull_meV_per_atom": 173, "magnetic_order": "none"}, "notes_on_the_results": {"notes": ["Two bands meet at the valence top, to within 5 meV."], "on_the_method": {"known_error": "We have no test on crystals of molecules or on bands as narrow as its holes', whose masses depend strongly on the functional, and whose real carriers often hop as small polarons."}}, "run_times": {"this_property": ["r²SCAN+rVV10 single point with band energies, 6 runs (68 atoms, 12 k-points): from 13 s (bands at 1 k-point) to 3.5 min (bands at 320 k-points) on 16 vCPUs (Intel Xeon), summing to 8.9 min.", "BoltzTraP2, band interpolation and Boltzmann transport (68 atoms, 12 bands, 419 irreducible k-points): 5 s on 4 vCPUs (AMD EPYC).", "Together these used 2.4 vCPU-hours."]}}